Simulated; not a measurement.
{"property": "hyperfine couplings of a paramagnetic defect, as ESR and ENDOR would see them", "host": "monoclinic HfO₂", "formula": "HfO2", "defect": "Y on a site of Hf next to an interstitial H", "symbol": "Y_Hf–H_i", "charge": 1, "spin_S": "1/2", "method": "Every coupling is calculated by DFT, and not measured, in the plane-wave PAW program VASP 6.6.1 (a patched build), with the tensors as in Szász, Hornos, Marsman and Gali (Phys. Rev. B 88, 075202). Each is under its method's name: the screened hybrid HSE06; DD-PBE0, an unscreened hybrid with a share of 1/ε∞ = 0.22 of exact exchange (with ε∞ from r²SCAN in our DFT code); the meta-GGA r²SCAN; or the GGA PBEsol. With less exact exchange a trapped carrier tends to spread further. The cell has 144 sites, on r²SCAN's lattice from our DFT code, with the Γ point alone, a cutoff of 400 eV and the PAW files H, Hf_sv, O and Y_sv. The starting structure and the spin came from an earlier search over sites, shapes and spins, in r²SCAN and HSE06 in our DFT code. HSE06 relaxed it at that spin, aiming at forces under 0.05 eV/Å. Each method was then made self-consistent at that one structure and spin, from HSE06's orbitals. The contact term includes VASP's perturbative term for the core's polarisation at O, which VASP finds with a GGA's potential in every method. It leaves out the frozen core's polarisation at Hf and Y. No quadrupole coupling is given for Hf, as the field gradient there depends too much on the PAW file or on spin–orbit coupling. The calculation is scalar-relativistic, with no spin–orbit coupling, and so has no g shift and no orbital term. It has no vibrations either. Nuclear spins, moments and abundances are from EasySpin's table, after Stone (IAEA INDC(NDS)-0658 and 0650).", "lab_check": "For nuclei other than transition-metal guests' own, the method passed its check against 73 measured couplings of 45 centres: HSE06's median error in a coupling's size was 7%, with 65 within 30%. DD-PBE0's was 7%, r²SCAN's 10% and PBEsol's 19%. HSE06's median error in 16 measured quadrupole couplings' sizes was 8%, and 58 of 71 centres had the point group of their source's model. Signs weren't checked, and many of the measured values were read from abstracts or from others' tables. Another 8 measured centres have no finished calculation.", "known_error": "In tests in HSE06 on a few centres, the largest coupling of the atom with the most spin changed by up to 7% in a cell twice as large (5 centres, in SiC, AlN, Si₃N₄ and HfO₂), by up to 3% with a higher cutoff and finer grids (9 centres), and by under 1% when relaxed further (10). In the first two of those tests, weaker couplings changed by up to 11% and 6%. All of those were at the Γ point. For five more centres in smaller cells of InGaZnO₄, In₂O₃ and ZnO, three of them at a mean-value point, the higher cutoff and finer grids changed none by over 4%. In narrower gaps the spin reaches further, and the errors are larger: for Se⁺ in Si, in PBEsol, 512 sites on a mesh changed the nearest Si's coupling by about 20%, and a weaker one by over a factor of two. Each PAW file was tested on a few small radicals or free ions, against all-electron X2C in PySCF in the same functional, with the coupling's operator by our own code. Each isotope below has VASP's error in a for the worst test with s-like spin, and for the worst with pure p or d spin, whose a comes from polarisation alone, where there was such a test. Those errors are percentages of the all-electron HSE06 value, and a positive one lies on the side away from zero. With p or d spin, much of r²SCAN's and PBEsol's difference from HSE06 in a is this error in the core's treatment, so b and the atoms' spins compare the functionals more fairly. The field gradients weren't tested in that way. Quadrupole couplings of B, Zn, Ga, Ge and In may be somewhat off. Searching 61 defects again, with three times the random moves, found a lower state at 7 of their 183 stable charges (4%).", "definitions": "Couplings are for H = S·A·I, with the state's whole spin S, and include the sign of the isotope's magnetic moment. The isotropic part a is the contact term. The axial part b is half of the dipolar principal value of largest size, so an axial tensor has a + 2b along its axis and a − b across it. At g = 2, 28.0 MHz splits a line by 1 mT. Vzz is the electric field gradient's principal value of largest size, and η is |Vxx − Vyy|/|Vzz|. In the methods other than HSE06, b and Vzz are from the principal values whose axes lie nearest to HSE06's. An atom's spin is the net spin, in electrons, of all the space that is nearer to it than to any other atom, so a vacancy's is shared among its neighbours. The parts by angular momentum are those within its PAW sphere, which misses much of a diffuse orbital and can take in some of a neighbour's. Places are in Å from the defect's middle. They and the axes are in the Cartesian frame of the primitive cell below. A small v is a vacancy.", "structure_in_HSE06": {"in_words": "One H lies between the sites, with 1 O at 0.98 Å. One Y lies on a 7-fold site of Hf, with 7 O at 2.16 to 2.39 Å and 1 H at 2.77 Å. Those two atoms are 2.77 Å apart.", "atoms_as_element_x_y_z_spin": ["H -0.38 -1.33 0.03 0.00", "Y 0.38 1.33 -0.03 0.00", "O -0.77 -0.55 0.48 0.01", "O -1.38 -2.89 -0.33 0.00", "O -1.53 2.27 -0.38 0.00", "O 1.09 2.77 1.44 0.00", "O 0.98 -2.52 1.34 0.00", "O 1.50 2.81 -1.30 0.00", "O 1.93 0.03 -1.14 0.00", "O 1.48 0.12 1.63 0.00", "Hf -2.70 -1.45 0.38 0.00", "O -0.48 0.51 -2.10 0.80", "O 1.42 -2.46 -1.26 0.00", "Hf -0.06 -1.01 2.60 0.00", "O -1.83 -2.03 2.25 0.00", "Hf 0.36 -4.02 -0.07 0.00", "Hf 2.58 -1.38 0.37 0.00"]}, "spin_on_all_atoms_by_element": {"HSE06": {"H": 0.0, "Hf": -0.03, "O": 1.04, "Y": 0.0}, "DD-PBE0": {"H": 0.0, "Hf": -0.04, "O": 1.04, "Y": 0.0}, "r²SCAN": {"H": 0.0, "Hf": -0.04, "O": 1.05, "Y": 0.0}, "PBEsol": {"H": 0.0, "Hf": -0.04, "O": 1.05, "Y": 0.0}}, "isotopes": {"¹H": {"I": "1/2", "γ/2π_MHz/T": 42.577, "natural_abundance_percent": 99.9885, "tests_on_radicals": {"with s-like spin": {"all_electron_a_in_HSE06_MHz": 1440, "VASP's_error_percent": {"HSE06": 0, "r²SCAN": 1, "PBEsol": 0}}}}, "⁸⁹Y": {"I": "1/2", "γ/2π_MHz/T": -2.095, "natural_abundance_percent": 100.0, "tests_on_radicals": {"with pure d spin": "none", "with s-like spin": {"all_electron_a_in_HSE06_MHz": -782, "VASP's_error_percent": {"HSE06": 3, "r²SCAN": 4, "PBEsol": 3}}, "VASP's_error_in_b_in_HSE06_percent": 8}}, "¹⁷O": {"I": "5/2", "γ/2π_MHz/T": -5.774, "Q_barn": -0.0256, "natural_abundance_percent": 0.038, "tests_on_radicals": {"with s-like spin": {"all_electron_a_in_HSE06_MHz": -275, "VASP's_error_percent": {"HSE06": 3, "r²SCAN": 15, "PBEsol": 6}}, "with pure p spin": {"all_electron_a_in_HSE06_MHz": -58.8, "VASP's_error_percent": {"HSE06": 5, "r²SCAN": 69, "PBEsol": 19}}, "VASP's_error_in_b_in_HSE06_percent": 2}}, "¹⁷⁷Hf": {"I": "7/2", "γ/2π_MHz/T": 1.728, "Q_barn": 3.37, "natural_abundance_percent": 18.6, "tests_on_radicals": {"with pure d spin": "none", "with s-like spin": {"all_electron_a_in_HSE06_MHz": 511, "VASP's_error_percent": {"HSE06": 10, "r²SCAN": 10, "PBEsol": 12}}, "VASP's_error_in_b_in_HSE06_percent": -7}}}, "about_the_shells": "No symmetry was imposed on the runs. The approximate point group has those of the crystal's operations that keep the nearby atoms within 0.07 Å (0.2 Å in a flexible network, if its bonds match), and the main spins and their couplings within 15%, in HSE06 or on a mesh if one was run. Spins and tensors are averaged over it, since the supercell and its k-point often have less symmetry than the defect. Where they split like nuclei by more than that, the group found is too low. A shell is the nuclei of one element that lie about as far from the defect's middle and whose principal values match within about 5% of the largest, by symmetry or by chance. Its values are their mean, and its place, neighbours and axis are those of one of them. Only the defect's own atoms, those with the most spin and the most strongly coupled are given, and none that lies nearly as close to the defect's image in the next cell. The values are for one frozen structure, whose spin can be gathered on fewer atoms than ESR finds. A real centre that hops or tunnels between like distortions shows their average, and one on another of the host's sites may differ.", "approximate_point_group": "C1", "shells": [{"nucleus": "¹H", "count": 1, "role": "the defect's own", "place_Å": "-0.38 -1.33 0.03", "from_the_nearest_atom_with_the_most_spin_Å": 2.82, "neighbours": "1 O at 0.98 Å and 1 Hf at 2.35 Å", "spin_on_each_atom": {"HSE06": -0.001, "DD-PBE0": -0.001, "r²SCAN": -0.001, "PBEsol": 0.0}, "isotropic_a_MHz": {"HSE06": -0.53, "DD-PBE0": -0.53, "r²SCAN": -0.66, "PBEsol": -0.37}, "axial_b_MHz": {"HSE06": 2.87, "DD-PBE0": 2.79, "r²SCAN": 2.37, "PBEsol": 1.75}, "principal_values_in_HSE06_MHz": [5.21, -4.58, -2.21], "axis_of_b_in_HSE06": "0.13 -0.69 0.71"}, {"nucleus": "⁸⁹Y", "count": 1, "role": "the defect's own", "place_Å": "0.38 1.33 -0.03", "from_the_nearest_atom_with_the_most_spin_Å": 2.39, "neighbours": "7 O at 2.16 to 2.39 Å", "spin_on_each_atom": {"HSE06": -0.004, "DD-PBE0": -0.004, "r²SCAN": -0.004, "PBEsol": -0.003}, "spin_in_its_sphere_in_HSE06": {"s": -0.001, "p": -0.003, "d": -0.005}, "isotropic_a_MHz": {"HSE06": 2.63, "DD-PBE0": 2.53, "r²SCAN": 2.6, "PBEsol": 1.87}, "axial_b_MHz": {"HSE06": -0.09, "DD-PBE0": -0.09, "r²SCAN": -0.1, "PBEsol": -0.05}, "principal_values_in_HSE06_MHz": [2.79, 2.64, 2.45]}, {"nucleus": "¹⁷O", "count": 1, "role": "the one with the most spin in HSE06", "place_Å": "-0.48 0.51 -2.10", "neighbours": "2 Hf at 2.14 to 2.17 Å and 1 Y at 2.39 Å", "spin_on_each_atom": {"HSE06": 0.803, "DD-PBE0": 0.781, "r²SCAN": 0.657, "PBEsol": 0.474}, "spin_in_its_sphere_in_HSE06": {"s": 0.011, "p": 0.64}, "isotropic_a_MHz": {"HSE06": -43.5, "DD-PBE0": -40.8, "r²SCAN": -77.5, "PBEsol": -17.2}, "core's_part_of_a_in_HSE06_MHz": 101, "axial_b_MHz": {"HSE06": -119, "DD-PBE0": -116, "r²SCAN": -99.0, "PBEsol": -69.0}, "principal_values_in_HSE06_MHz": [-282, 75.8, 75.3], "axis_of_b_in_HSE06": "0.51 0.77 -0.38", "quadrupole_coupling_eQVzz/h_MHz": {"HSE06": -14.4, "DD-PBE0": -14.0, "r²SCAN": -11.6, "PBEsol": -7.81}, "η_in_HSE06": 0.29}, {"nucleus": "¹⁷O", "count": 1, "place_Å": "-0.93 -1.96 -2.90", "from_the_nearest_atom_with_the_most_spin_Å": 2.64, "neighbours": "3 Hf at 2.06 to 2.16 Å", "spin_on_each_atom": {"HSE06": 0.084, "DD-PBE0": 0.091, "r²SCAN": 0.11, "PBEsol": 0.111}, "spin_in_its_sphere_in_HSE06": {"s": 0.002, "p": 0.075}, "isotropic_a_MHz": {"HSE06": -14.4, "DD-PBE0": -14.0, "r²SCAN": -19.4, "PBEsol": -9.13}, "core's_part_of_a_in_HSE06_MHz": 12.1, "axial_b_MHz": {"HSE06": -14.3, "DD-PBE0": -15.4, "r²SCAN": -18.1, "PBEsol": -17.2}, "principal_values_in_HSE06_MHz": [-43.0, -0.13, 0.01], "axis_of_b_in_HSE06": "-0.17 0.84 0.52", "quadrupole_coupling_eQVzz/h_MHz": {"HSE06": -1.31, "DD-PBE0": -1.43, "r²SCAN": -1.72, "PBEsol": -1.57}, "η_in_HSE06": 0.81}, {"nucleus": "¹⁷O", "count": 1, "place_Å": "-0.91 3.05 -2.95", "from_the_nearest_atom_with_the_most_spin_Å": 2.71, "neighbours": "3 Hf at 2.04 to 2.16 Å", "spin_on_each_atom": {"HSE06": 0.073, "DD-PBE0": 0.078, "r²SCAN": 0.099, "PBEsol": 0.103}, "spin_in_its_sphere_in_HSE06": {"s": 0.002, "p": 0.066}, "isotropic_a_MHz": {"HSE06": -12.6, "DD-PBE0": -12.2, "r²SCAN": -17.2, "PBEsol": -7.71}, "core's_part_of_a_in_HSE06_MHz": 10.6, "axial_b_MHz": {"HSE06": -12.6, "DD-PBE0": -13.4, "r²SCAN": -16.3, "PBEsol": -16.1}, "principal_values_in_HSE06_MHz": [-37.8, 0.21, -0.18], "axis_of_b_in_HSE06": "-0.43 0.90 -0.02", "quadrupole_coupling_eQVzz/h_MHz": {"HSE06": -1.41, "DD-PBE0": -1.46, "r²SCAN": -1.62, "PBEsol": -1.48}, "η_in_HSE06": 0.69}, {"nucleus": "¹⁷⁷Hf", "count": 1, "place_Å": "-2.26 1.69 -2.25", "from_the_nearest_atom_with_the_most_spin_Å": 2.14, "neighbours": "7 O at 2.04 to 2.23 Å", "spin_on_each_atom": {"HSE06": -0.014, "DD-PBE0": -0.014, "r²SCAN": -0.015, "PBEsol": -0.01}, "spin_in_its_sphere_in_HSE06": {"s": -0.001, "p": -0.001, "d": -0.015}, "isotropic_a_MHz": {"HSE06": -18.2, "DD-PBE0": -17.7, "r²SCAN": -17.2, "PBEsol": -12.6}, "axial_b_MHz": {"HSE06": -0.77, "DD-PBE0": -0.74, "r²SCAN": -0.65, "PBEsol": -0.4}, "principal_values_in_HSE06_MHz": [-19.7, -17.9, -16.9], "axis_of_b_in_HSE06": "0.82 -0.55 -0.13"}, {"nucleus": "¹⁷⁷Hf", "count": 1, "place_Å": "0.89 -1.03 -2.75", "from_the_nearest_atom_with_the_most_spin_Å": 2.17, "neighbours": "7 O at 2.06 to 2.19 Å", "spin_on_each_atom": {"HSE06": -0.014, "DD-PBE0": -0.014, "r²SCAN": -0.015, "PBEsol": -0.011}, "spin_in_its_sphere_in_HSE06": {"p": -0.001, "d": -0.014}, "isotropic_a_MHz": {"HSE06": -16.8, "DD-PBE0": -16.4, "r²SCAN": -16.1, "PBEsol": -12.0}, "axial_b_MHz": {"HSE06": -0.67, "DD-PBE0": -0.63, "r²SCAN": -0.5, "PBEsol": -0.27}, "principal_values_in_HSE06_MHz": [-18.1, -16.7, -15.5]}, {"nucleus": "¹⁷O", "count": 1, "place_Å": "0.08 -0.32 -4.59", "from_the_nearest_atom_with_the_most_spin_Å": 2.68, "neighbours": "3 Hf at 2.05 to 2.14 Å", "spin_on_each_atom": {"HSE06": 0.021, "DD-PBE0": 0.023, "r²SCAN": 0.042, "PBEsol": 0.059}, "spin_in_its_sphere_in_HSE06": {"p": 0.02}, "isotropic_a_MHz": {"HSE06": -2.01, "DD-PBE0": -1.92, "r²SCAN": -4.99, "PBEsol": -2.4}, "core's_part_of_a_in_HSE06_MHz": 3.26, "axial_b_MHz": {"HSE06": -4.03, "DD-PBE0": -4.41, "r²SCAN": -7.31, "PBEsol": -9.35}, "principal_values_in_HSE06_MHz": [-10.1, 2.22, 1.83], "axis_of_b_in_HSE06": "-0.32 0.67 0.67", "quadrupole_coupling_eQVzz/h_MHz": {"HSE06": -0.56, "DD-PBE0": -0.53, "r²SCAN": -0.46, "PBEsol": -0.08}, "η_in_HSE06": 0.53}], "agreement_between_methods": {"about": "Each is against HSE06. The overlap is 1 − Σ|s − s′|/Σ(|s| + |s′|) over all atoms, and is 1 where their spins are the same. The counts and the mean are over the shells above that have a principal value of 5 MHz or more in HSE06, and the mean is of the changes' sizes, in the principal value whose axis lies nearest to that of HSE06's largest. DD-PBE0 has nearly HSE06's share of exact exchange in this host, so their agreement is little test.", "DD-PBE0": {"overlap_of_the_atoms'_spins": 0.98, "shells_with_the_same_sign_of_a": "7 of 7", "same_strongest_shell": true, "mean_change_in_the_largest_principal_value_percent": 4}, "r²SCAN": {"overlap_of_the_atoms'_spins": 0.85, "shells_with_the_same_sign_of_a": "7 of 7", "same_strongest_shell": true, "mean_change_in_the_largest_principal_value_percent": 27}, "PBEsol": {"overlap_of_the_atoms'_spins": 0.68, "shells_with_the_same_sign_of_a": "7 of 7", "same_strongest_shell": true, "mean_change_in_the_largest_principal_value_percent": 38}}, "host_crystal": {"space_group": "P2_1/c", "primitive_cell_Å": ["5.1136 0.0000 -0.0068", "0.0000 5.1816 0.0000", "-0.8647 0.0000 5.2237"], "supercell_matrix": [[-1, 2, -1], [1, 2, 1], [2, -1, -1]], "nearest_image_Å": 12.4}, "run_times": ["a rough start in PBEsol or PBEsol+U, an HSE06 relaxation, and the couplings in HSE06 and then in the three other methods, in VASP (145 atoms): 9,203 s on 16 vCPUs (AMD EPYC)."]}